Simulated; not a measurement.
{"formula": "Sr2ZnAs2", "space_group": "Ibam", "property": "spin–orbit splittings at the band edges", "method": {"name": "r²SCAN with spin–orbit coupling", "program": "dft", "known_error": "In our tests on 11 semiconductors with no atom heavier than tellurium, r²SCAN's split-off energies were typically 5% under the measured ones (in Carrier and Wei, arXiv:cond-mat/0403409), while its gaps are usually too narrow, and its spin splittings have had only one test against measurement (Sakano et al., arXiv:1205.3005)."}, "notes": ["The bands, and so the gap, were made self-consistent with spin–orbit coupling, with no atom moved.", "The crystal has an inversion, which with time reversal keeps every level twofold, so no band's spins are split.", "Coordinates of k are in the reciprocal axes of the conventional cell."], "caution": "The crystal's structure or ground state is in some doubt; see the notes after the results.", "structure": {"cell": {"a": 6.569, "b": 12.768, "c": 6.334}, "sites": [["Sr", "8j", 0.1949, 0.3605, 0], ["Zn", "4a", 0, 0, 0.25], ["As", "8j", 0.2118, 0.1131, 0]], "relaxed_in": "r²SCAN+rVV10", "starting_structure": "a guess, made by putting other elements into another crystal's structure, and relaxing or resizing it with learned potentials"}, "values": {"r²SCAN_gap_without_the_coupling_eV": 0.84, "r²SCAN_gap_with_the_coupling_eV": 0.76, "valence_top_at": "Γ", "conduction_bottom_at": "zone-boundary point k = (0, 1, 0)", "valence_split_off_energy_eV": 0.27, "valence_spin_splitting_meV": 0, "valence_spin_splitting_coefficient_α_eV_Å": 0, "conduction_spin_splitting_meV": 0, "conduction_spin_splitting_coefficient_α_eV_Å": 0}, "ground_state": {"method": "r²SCAN+rVV10", "program": "dft", "energy_above_hull_meV_per_atom": 0, "magnetic_order": "none"}, "notes_on_the_results": {"notes": ["Without the coupling, the valence edge at Γ has three levels within 64 meV. With it, the second pair of levels there lies 41 meV lower than the first, and the third 297 meV lower. That fits one threefold level which the crystal field has split, with a split-off energy of 273 meV, though the levels' orbitals weren't examined.", "Without the coupling, the conduction edge isn't a threefold level that lies clear of the other bands, so it gets no split-off energy.", "The remaining notes are on the crystal's structure and ground state.", "At its size, the gap in r²SCAN+rVV10 is typically 20 to 40% too narrow, by our tests, and can be under half the real one."]}, "run_times": {"this_property": ["r²SCAN single point, 2 runs (10 atoms): 7 s (32 k-points) and 13 s (147 k-points) on 4 vCPUs (AMD EPYC).", "r²SCAN single point with band energies (10 atoms, 96 k-points, bands at 96 k-points): 11 s on 16 vCPUs (AMD EPYC).", "r²SCAN single point with band energies (10 atoms, 96 k-points, bands at 8 k-points): 11 s on 4 vCPUs (AMD EPYC).", "r²SCAN+SOC single point with band energies (10 atoms, 72 k-points, with a search for the band edges over many further k-points): 14 s on 16 vCPUs (AMD EPYC).", "Together these used 8.7 vCPU-minutes."]}}